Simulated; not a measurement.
{"formula": "Y4Si3", "space_group": "I-43d", "property": "surface energy and work function", "of": {"face": "(1 0 0)", "termination": "half a plane of Si, with 2 Y at 0.58 Å beneath it as cut"}, "method": {"name": "r²SCAN on a slab", "program": "dft", "known_error": "In our r²SCAN tests, work functions were 0.2 eV too low on average and up to 0.7 (37 faces of 16 crystals), and five elements' mean surface energies within 21% of measurement; compounds' are untested."}, "notes": ["The surface stress is rough: in our test on one face of a metal, it went from 0.8 to 1.9 N/m with the mesh and the thickness.", "The cut leaves half of one plane on each side, and a face that ends in a whole plane can have very different values.", "The cut breaks 20.7 Y–Si (2.88 to 3.22 Å) and 5.2 Y–Y (3.44 Å) bonds per nm², for the two new faces together.", "The slab is bare and stoichiometric. A learned potential (PET-OMat) chose its cut and starting positions, from which r²SCAN relaxed it. A reconstruction may have been missed, and no other thickness was tried."], "structure": {"cell": {"a": 8.795}, "sites": [["Y", "16c", 0.0658, 0.0658, 0.0658], ["Si", "12a", 0.375, 0, 0.25]], "relaxed_in": "r²SCAN", "starting_structure": "a calculated one, made by putting other elements into a structure from the Materials Project or the Crystallography Open Database and relaxing it with the learned potential PET-OMat", "slab": {"atoms": 42, "thickness_A": 13.2, "surface_cell": {"a": 8.79, "b": 8.79, "gamma": 90.0}}}, "values": {"surface_energy_J_per_m2": 1.41, "work_function_eV": 3.44, "tensile_surface_stress_averaged_over_directions_N_per_m": 0.5, "outer_atoms_move_out_from_slab_middle_A": {"Si": -0.19}}, "ground_state": {"method": "r²SCAN", "program": "dft", "energy_above_hull_meV_per_atom": 6, "magnetic_order": "none"}, "notes_on_the_results": {"notes": ["The slab has a gap of 0.15 eV, at whose middle the Fermi level is taken.", "Another cut of this face gives 1.42 J/m², as the mean of its two sides.", "Another cut of this face gives 1.29 J/m², as the mean of its two sides."]}, "run_times": {"this_property": ["The learned potential PET-OMat, first guess at the structure, which DFT may not use (14 atoms): 10 s on 4 vCPUs (AMD EPYC).", "The learned potential PET-OMat, screening and relaxations of candidate slabs, 3 runs (at most 112 atoms): from 55 s to 2.4 min (both of those: 1 face) on 16 vCPUs, summing to 5.6 min.", "r²SCAN relaxation in a fixed cell, 5 runs (cell with vacuum): from 46 s (28 atoms, 25 k-points, 4 steps) to 2.7 min (84 atoms, 9 k-points, 5 steps) on 16 vCPUs (AMD EPYC), summing to 7.3 min.", "r²SCAN single point, 8 runs: from 32 s (14 atoms, 704 k-points) to 2.2 min (84 atoms, 20 k-points, cell with vacuum) on 16 vCPUs (AMD EPYC), summing to 12 min.", "r²SCAN single point, 2 runs: 57 s (14 atoms, 760 k-points) and 1.8 min (42 atoms, 49 k-points, cell with vacuum) on 16 vCPUs.", "r²SCAN single point (14 atoms, 735 k-points): 2.4 min on 4 vCPUs (Intel Xeon 6975P-C).", "r²SCAN single point (42 atoms, 49 k-points, cell with vacuum): 6 s on one H100 GPU.", "r²SCAN relaxation in a fixed cell (42 atoms, 25 k-points, cell with vacuum, 4 steps): 5 s on one H100 GPU.", "r²SCAN relaxation in a fixed cell (42 atoms, 25 k-points, cell with vacuum, 5 steps): 73 s on 16 vCPUs (AMD EPYC).", "r²SCAN single point with band energies (42 atoms, 49 k-points, bands at 16 k-points, cell with vacuum): 65 s on 16 vCPUs (AMD EPYC).", "Together these used 8.0 vCPU-hours and 11 s of an H100.", "These runs were for 7 cuts of its faces together."]}}